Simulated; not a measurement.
{"step": "HfNI2* → HfNI* + I*", "face": "HfN(100)", "about": "Part of a network of reactions for the thermal atomic layer deposition of HfN on itself. The slab was cut from the crystal at rev-vdW-DF2's lattice (a = 4.529 Å), and is 6.9 Å thick, with its lowest 50% of atoms held and Hf and N outermost. In rev-vdW-DF2 it had the lowest surface energy of 6 endings with the film's own formula, of 6 low-index faces that aren't polar, each in its smallest cell. In rev-vdW-DF2's tests of this slab with Cl, CO and an adatom, a finer k-mesh than the energies' moved an energy of adsorption by up to 0.02 eV (1.1%), a wider cell (where the site was the same) by 0.01 eV (0.6%), and more held layers by 0.07 eV (3.0%), where the percentages are of those energies' mean size. Its low work function can bring the program's warning of density in the vacuum, but 7.5 Å more vacuum moved the energies of NH₃, NH₂ and Br by at most 0.001 eV (0.1% of their binding). Vibrations are taken on a rigid slab, so by the reduced mass the stretch of a bond to one of its N, other than H's, can be a quarter or more too low.", "method": "Plane-wave PAW DFT in our DFT code. rev-vdW-DF2 made the structures and vibrations, from starts that learned potentials proposed, and r²SCAN+rVV10, optB88-vdW and RPBE are single points on those structures. optB88-vdW is close kin to rev-vdW-DF2, so their agreement shows little, and RPBE has no dispersion, so it binds large fragments too weakly. A star marks what is adsorbed. Each fragment is alone in its cell on a clean face, where a film that grows is crowded and rough. Energies are electronic, with no zero-point energy unless they say so. The slab is Hf40N40, with its lowest 40 atoms held, in a cell of 1.03 nm² by 22.5 Å, with a dipole correction. Its k-mesh is 2×2 shifted for structures and 3×3 for energies, which are extrapolated from a Gaussian smearing of 0.2 eV. Each energy had a search for lower electronic states. rev-vdW-DF2's also tested for a magnet, and the other methods have spin only where it found one. Wavenumbers are with the slab held still, so by the reduced mass the stretch of a bond to one of its atoms is too low, by up to about half where that atom is much the lighter. Reactants and products are each at their lowest found, and apart, from runs that aren't among those timed here. Atoms count as bonded within 1.22 times the sum of their covalent radii plus 0.1 Å, and hollows of different stacking aren't told apart.", "search": "The learned potential PET-MAD began 18 scans and 40 guesses with the bonds half made, and refined the lowest, which it also tried at 24 other places. Another learned potential climbed from 32 copies of the lowest tops. DFT tried 2 of the lowest paths, and a lower one may exist. Moves between sites and conformers are taken to be faster than the step. One calculator jumped between all these structures, which is the likely cause of any warning on its trajectory's energy.", "known_errors": ["Against 15 barriers of small molecules on Ru, Rh, Ir and NiAl, derived from measurements (three are those of functionals that match molecular beams, one of them RPBE), the mean absolute error was 0.41 eV (46% of the mean size) in rev-vdW-DF2, 0.50 (55%) in r²SCAN+rVV10, 0.35 (39%) in optB88-vdW and 0.16 (18%) in RPBE. On average rev-vdW-DF2 put the 7 from the gas 0.56 eV (77%) too low, the 5 splittings on the surface 0.29 eV (31%) too low and the 3 recombinations 0.28 eV (22%) too high. In rev-vdW-DF2, 29 differences between them of over 0.2 eV (0.87 on average) were 58% off, and 86% had the right sign. So rev-vdW-DF2 missed our pass mark (0.2 eV and 25%, with differences under 50% off and 85% right in sign). RPBE met it. Trends between faces are barely tested. No measured case had a halogen, a precursor or a large ligand, or was on Mo or a silicide.", "In all 26 whole reactions that were checked against tabulated enthalpies (of metal halides, carbonyls and RuO₄), all four methods put the way from the gaseous precursor to the film too far uphill, by a mean 1.6 to 1.9 eV a molecule (47% to 57% of the mean size). Their spread doesn't show this error, and how it's shared among the steps is unknown.", "A random 162 steps were searched again on PET-MAD alone, about three times as hard and from another seed. In rev-vdW-DF2 its top was over 0.1 eV lower (about 14% of a typical barrier) in 24, and that much higher in 11. Only 10 of the lower ones were converged saddles that lead to the products, and those were at most 0.5 eV lower.", "As a test of the program alone, VASP made r²SCAN+rVV10 single points on the same structures for 1099 steps of smaller fragments without spin. Its barriers differed from our DFT code's by a mean 0.004 eV (0.6% of their mean size), and by at most 0.03."], "outcome": "The top is a saddle that was converged on DFT's forces, with a negative curvature along its mode. DFT relaxations from its two sides gave the structures before and after it. Those could stop at 0.05 eV/Å, so either may be a shelf and no true minimum.", "top_above_the_reactants_eV": {"rev-vdW-DF2": 0.73, "r²SCAN+rVV10": 0.61, "optB88-vdW": 0.66, "RPBE": 0.73, "range": "0.12 eV, 18% of their mean size (0.12 eV without RPBE)"}, "reaction_energy_eV": {"rev-vdW-DF2": 0.4, "r²SCAN+rVV10": 0.23, "optB88-vdW": 0.31, "RPBE": 0.19, "range": "0.21 eV, 74% of their mean size (0.17 eV without RPBE)", "signs": "agree"}, "rates": {"about": "By transition-state theory, at kT/h over the highest in free energy of the top and the two sides, with no tunnelling, diffusion or count of equivalent paths. Where two fragments meet, a constant is per site, and is to be multiplied by both coverages. The adsorbate's atoms vibrate harmonically on a rigid slab, with imaginary modes and those under 50 cm⁻¹ raised to that, which understates the entropy of what is loosely bound.", "°C": [200, 300, 400], "forward": {"rev-vdW-DF2_zero_point_change_to_the_top_eV": -0.01, "rev-vdW-DF2_prefactor_over_the_top_at_300_°C_per_s": "4.5e+12", "log10_rate_constant_per_s": {"rev-vdW-DF2": [5.0, 6.4, 7.3], "r²SCAN+rVV10": [6.3, 7.4, 8.2], "optB88-vdW": [5.7, 6.9, 7.8], "RPBE": [4.9, 6.3, 7.3], "range": [1.4, 1.1, 0.9], "range_without_RPBE": [1.3, 1.0, 0.9]}}, "backward": {"rev-vdW-DF2_zero_point_change_to_the_top_eV": 0.0, "rev-vdW-DF2_prefactor_over_the_top_at_300_°C_per_s": "1.8e+12", "log10_rate_constant_per_s": {"rev-vdW-DF2": [8.8, 9.4, 9.9], "r²SCAN+rVV10": [8.3, 9.0, 9.5], "optB88-vdW": [8.6, 9.2, 9.7], "RPBE": [6.5, 7.5, 8.2], "range": [2.3, 1.9, 1.7], "range_without_RPBE": [0.5, 0.4, 0.4]}}}, "in_rev-vdW-DF2": {"apart": {"HfNI2*": "Hf to 4 Hf and 1 N; I to 1 Hf (×2); N to 1 Hf", "HfNI*": "Hf to 4 Hf and 1 N; I to 1 Hf; N to 1 Hf", "I*": "I to 1 Hf"}, "along_the_path": {"before": {"eV_against_the_top_on_the_structures_mesh": -0.32, "parting_Hf1–I2_Å": 2.9, "bonded": "Hf to 4 Hf and 1 N; I to 1 Hf (×2); N to 1 Hf"}, "top": {"eV_against_the_top_on_the_structures_mesh": 0.0, "parting_Hf1–I2_Å": 3.66, "bonded": "Hf to 4 Hf and 1 N; I to 2 Hf; I to 1 Hf; N to 1 Hf"}, "after": {"eV_against_the_top_on_the_structures_mesh": -0.02, "parting_Hf1–I2_Å": 4.11, "bonded": "Hf to 4 Hf and 1 N; I to 2 Hf; I to 1 Hf; N to 1 Hf"}}, "at_the_top": {"bonds_to_the_slab_Å": {"Hf1–N(s)": [2.1], "Hf1–Hf(s)": [2.97, 3.13, 3.26, 3.27], "I2–Hf(s)": [3.04, 3.22], "I3–Hf(s)": [3.05], "N4–Hf(s)": [1.96]}, "own_bonds_Å": {"Hf1–I3": 2.96, "Hf1–N4": 1.9}, "bader_charge_e": -1.21, "bader_charges_e": {"Hf1": 1.46, "I2": -0.61, "I3": -0.65, "N4": -1.42}, "work_function_eV": {"clean": 2.87, "with_it": 4.21}, "d_band_centre_of_the_bonded_atoms_when_clean_eV": 1.44, "moment_of_the_cell_μB": 0.31, "largest_move_of_a_slab_atom_Å": 0.35, "wavenumbers_cm-1": "23i 28 50 51 62 88 104 122 173 180 626 733", "structure_Å": "Hf1 0.00 0.00 2.13; I2 2.80 -2.29 2.67; I3 1.45 2.43 2.99; N4 -0.87 -1.69 2.12; Hf(s) 1.18 2.15 -0.04; Hf(s) 2.23 -1.01 -0.03; Hf(s) -1.97 1.12 -0.03; Hf(s) -0.94 -2.06 0.20; N(s) 0.14 0.05 0.03; Hf(s) 3.15 -3.98 -0.04"}}, "run_times": ["a search for a fragment's poses with the learned potential PET-MAD (84 atoms): 277 s on 16 vCPUs (AMD EPYC).", "a search for a step's saddles with the learned potential PET-MAD (84 atoms): 756 s on 16 vCPUs (AMD EPYC).", "rev-vdW-DF2 search for a saddle and its ends in our DFT code, with the learned potential PET-MAD choosing the steps, 2 runs (84 atoms): 457 to 883 s each on 16 vCPUs (AMD EPYC).", "rev-vdW-DF2 relaxation of a slab in our DFT code (80 atoms): 41 s on 16 vCPUs (AMD EPYC).", "rev-vdW-DF2 single point on a slab in our DFT code, with a search for lower electronic states, 3 runs (80 to 84 atoms): 29 to 2,976 s each on 16 vCPUs (AMD EPYC, Intel Xeon).", "r²SCAN+rVV10 single point on a slab in our DFT code, with a search for lower electronic states, 2 runs (80 to 84 atoms): 399 to 1,363 s each on 16 vCPUs (Intel Xeon).", "optB88-vdW single point on a slab in our DFT code, with a search for lower electronic states, 2 runs (80 to 84 atoms): 164 to 2,751 s each on 16 vCPUs (Intel Xeon).", "RPBE single point on a slab in our DFT code, with a search for lower electronic states, 2 runs (80 to 84 atoms): 51 to 563 s each on 16 vCPUs (AMD EPYC, Intel Xeon).", "searches for saddles and their ends with a learned potential, and not DFT (84 atoms): 18 s on one shared H100.", "rev-vdW-DF2 force constants of an adsorbate by finite differences in our DFT code (84 atoms): 523 s on 16 vCPUs (AMD EPYC)."]}